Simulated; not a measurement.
{"formula": "Cd4As2I3", "space_group": "Pa-3", "property": "relaxed structure and ground state", "method": {"name": "r²SCAN+D4", "program": "dft", "in_general": "The crystal is relaxed with density functional theory in a plane-wave PAW code, using r²SCAN+D4, with spin. That is r²SCAN, a meta-GGA functional, with the D4 correction for dispersion forces. DFT starts from a learned potential's guess (PET-MAD or PET-OMat) where that lies near the starting structure, and from the starting structure too where the guess goes far. A few collinear magnetic orders are tried wherever a moment survives, and the relaxation keeps the starting symmetry unless such an order lowers it. All this is at 0 K, for perfectly ordered crystals, without zero-point energy, spin–orbit coupling or a Hubbard U. D4 adds an attraction between pairs of atoms, whose strength goes by their elements, their numbers of neighbours and their estimated charges, and a term for triples. For many elements the pairs' strength can change abruptly with the number of neighbours, which put steps of up to 40 meV per atom in the energies of their measured crystals as we scaled the cells. Such steps turned up with Be, Na, Mg, K, Ca, Cr, Mn, Fe, Co, Ni, Rb, Sr, Tc, Ru, Pd, In, Sn, Cs, Ba, Eu, Re, Os, Tl and Pb, though seldom with some of them. Smaller ones, of up to about 7 meV per atom, also turned up with some of the other elements, most often Mo and W.", "caveats": ["Spin–orbit coupling, which is left out, may narrow this gap. In our tests on 207 iodides, pooled over methods from PBE and r²SCAN to hybrids and G₀W₀, it took 0.2 eV off the gap in the median, and up to 0.5."]}, "structure": {"cell": {"a": 13.061}, "sites": [["Cd", "8c", 0.2186, 0.2186, 0.2186], ["Cd", "24d", 0.0003, 0.244, 0.5342], ["As", "8c", 0.1045, 0.1045, 0.1045], ["As", "8c", 0.4466, 0.4466, 0.4466], ["I", "24d", 0.0619, 0.7414, 0.6869]], "relaxed_in": "r²SCAN+D4", "starting_structure": "a measured one from the Crystallography Open Database", "before_relaxation": {"space_group": "Pa-3", "cell": {"a": 12.993}, "sites": [["Cd", "8c", 0.2176, 0.2176, 0.2176], ["Cd", "24d", 0.0048, 0.2417, 0.5341], ["As", "8c", 0.1033, 0.1033, 0.1033], ["As", "8c", 0.4467, 0.4467, 0.4467], ["I", "24d", 0.0631, 0.7433, 0.6862]]}}, "values": {"volume_Å3_per_atom": 30.94, "density_g_per_cm3": 5.84, "formation_energy_eV_per_atom": -0.463, "band_gap_eV": 1.83, "least_direct_gap_eV": 1.84, "magnetic_order": "none"}, "measured": ["Measured at an unlisted temperature: a = 12.993 Å (Gallay et al., Acta Crystallographica B, 1975; COD 1001624). The relaxed volume is 1.6% larger. In the measured cell, the relaxed fractional coordinates put every atom within 0.07 Å of its measured place."], "notes_on_the_results": {"notes": ["Relaxed Cd₄As₂I₃: space group Pa-3, 72 atoms in the primitive cell, 30.94 Å³ per atom, 5.84 g/cm³", "Neighbours: Cd1 has 1 As at 2.58 Å and 3 I at 2.94 Å [CdAsI₃, with angles of 89 and 126°]. Cd2 has 2 As at 2.57 and 2.60 Å (148° apart) and 4 I at 3.01 to 3.73 Å. As1 has 4 Cd (3 at 2.57 and 1 at 2.58 Å). As2 has 1 As at 2.42 Å and 3 Cd at 2.60 Å. I has 5 Cd at 2.94 to 3.73 Å. The shortest Cd–Cd distance is 3.76 Å.", "Formation energy: −0.463 eV per atom, from hcp Cd (space group P6_3/mmc), grey As (space group R-3m) and solid I₂ (space group Cmce).", "Magnetism: no moments survive from a start with parallel spins.", "Band gap (r²SCAN+D4): 1.83 eV, indirect, from a point near k = (0.33, 0, 0) to Γ. At their nearest, the two edges' k-points lie 0.16 Å⁻¹ apart. The least direct gap is 1.84 eV, at Γ. Spin–orbit coupling, which is left out, may narrow this gap. In our tests on 207 iodides, pooled over methods from PBE and r²SCAN to hybrids and G₀W₀, it took 0.2 eV off the gap in the median, and up to 0.5. Here k is in the reciprocal axes of the conventional cell."]}, "run_times": {"this_calculation": ["The learned potential PET-MAD, first guess at the structure, which DFT may not use (72 atoms): 12 s on 4 vCPUs (Intel Xeon).", "r²SCAN+D4 single point, 2 runs (72 atoms): 32 s (3×3×3 k-mesh) and 59 s (4 k-points, spin-polarised) on 16 vCPUs.", "r²SCAN+D4 relaxation (72 atoms, 4 k-points, 6 steps): 55 s on 16 vCPUs (AMD EPYC).", "r²SCAN+D4 single point with band energies, 2 runs (72 atoms, 4 k-points): 62 s (bands at 7 k-points) and 86 s (bands at 11 k-points) on 16 vCPUs.", "Together these used 79 vCPU-minutes."]}}